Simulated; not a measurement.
{"formula": "NaBiS2", "space_group": "R-3m", "property": "electric field gradients and quadrupole couplings", "method": {"name": "r²SCAN", "program": "dft", "known_error": "In our tests on 74 crystals, 83 quadrupole couplings of various elements lay typically 10% from the measured ones, and within 25% four times in five, though small ones can be far off."}, "notes": ["The gradients are for atoms at rest. Vzz is the tensor's principal value of largest size. A coupling is the size of eQVzz/h, for the isotope's tabulated quadrupole moment Q (Stone, IAEA, INDC(NDS)-0833, 2021, and for Bi arXiv:2503.19488). The gradients are calculated with harder PAW data than usual, which can change the gradients at elements other than Bi by about a tenth.", "Spin–orbit coupling is left out, which can move the gradients at and beside Bi. In our tests it moved some heavy elements' by next to nothing, and Bi's in Bi₂Se₃ by over half.", "The remaining notes are on the crystal's structure and ground state.", "Without spin–orbit coupling, the gap in r²SCAN of a compound of Pb, Bi or Po can be far wider than the real one, as it is in PbTe and Bi₂Te₃.", "With spin–orbit coupling a gap in r²SCAN is usually too narrow, so it needn't be nearer the real one than the gap without."], "caution": "The crystal's structure or ground state is in some doubt; see the notes after the results.", "structure": {"cell": {"a": 4.044, "c": 20.246}, "sites": [["Na", "3a", 0, 0, 0], ["Bi", "3b", 0, 0, 0.5], ["S", "6c", 0, 0, 0.2464]], "relaxed_in": "r²SCAN", "starting_structure": "a calculated one from the Materials Project"}, "values": {"sites": {"Na": {"Vzz_1e21_V_per_m2": -0.101, "asymmetry": 0.0, "isotope": "23Na", "quadrupole_coupling_size_MHz": 0.255, "highest_NQR_line_MHz": 0.128}, "Bi": {"Vzz_1e21_V_per_m2": 3.37, "asymmetry": 0.0, "Vzz_axis": "along c", "isotope": "209Bi", "quadrupole_coupling_size_MHz": 34.4, "highest_NQR_line_MHz": 5.74}, "S": {"Vzz_1e21_V_per_m2": -0.181, "asymmetry": 0.0, "isotope": "33S", "quadrupole_coupling_size_MHz": 0.304, "highest_NQR_line_MHz": 0.152}}}, "ground_state": {"method": "r²SCAN", "program": "dft", "energy_above_hull_meV_per_atom": 0, "magnetic_order": "none"}, "notes_on_the_results": {"notes": ["By Löwdin's projections, Bi's p orbital along the axis of Vzz holds 0.70 electrons, and the two across it 0.71 each on average. These counts move charge from anions to cations, so they compare only between sites with like neighbours, and to about 0.03 electron. In our tests an imbalance of under 0.2 electron followed the gradient poorly.", "The remaining notes are on the crystal's structure and ground state.", "Learned potentials relaxed some other structures of this formula and put them higher, and DFT didn't calculate them, so one may still be lower."]}, "run_times": {"this_property": ["r²SCAN single point with electric field gradients (4 atoms, 500 k-points, 800 eV cutoff): 7 s on 4 vCPUs (AMD EPYC).", "r²SCAN single point (4 atoms, 500 k-points): 4 s on 4 vCPUs (AMD EPYC).", "Together these used 44 vCPU-seconds."]}}